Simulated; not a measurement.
{"conductor": "PtAl2 (fluorite)", "space_group": "Fm-3m (225)", "shape": "a free-standing wire along [100]", "atoms_in_the_bare_cut's_repeat": "Al24Pt12", "nominal_diameter_nm_at_r²SCAN's_lattice": 1.15, "series": ["The wires of PtAl2 (fluorite) along [100]", "Conductors' bare wires of about 1.25 nm in diameter"], "about": "The ballistic conductance counts the channels that are open along the current, with the atoms at rest. It's the most that this perfect periodic structure could pass, with ideal contacts, and isn't a resistivity: a real line conducts far less once it's longer than a mean free path, and roughness can scatter its surface's states most.", "method": "Plane-wave PAW DFT in VASP, in r²SCAN, PBEsol, RPBE and PBEsol+SOC, at 450 eV, with the datasets Al and Pt, about 11 Å of vacuum and no dipole correction. The structure is r²SCAN's, and in PBEsol and RPBE it's scaled evenly to that method's own bulk volume, without being relaxed again. PBEsol+SOC adds spin–orbit coupling to PBEsol's converged potential, without further self-consistency. The self-consistent run, which gives the work function, has a Gaussian smearing of 0.06 eV, and k-points that span 60 Å or more. In its fixed potential we took the bands and their slopes at 33 k-points in r²SCAN, on a mesh that is 3 times as fine near the Fermi level. Our own script then continued each level linearly across its cell of that mesh, found the chemical potential at 300 K, and averaged the number of open channels over the electrons' energies. The bulk's values are calculated likewise, along the same direction. The nominal diameter and cross-section are those of a cylinder that holds the conductor's atoms at the bulk's mean volume for an atom. The excess energy is at 0 K, over as much of the bulk crystal as its atoms make. 1 fΩ m² is 10⁻¹⁵ Ω m², and one quantum is 77.5 µS.", "structure_found_by": "Of the round cuts of about this diameter through the crystal, we took the one that breaks the fewest bonds for its girth and keeps near the formula, by a count of bonds and not by DFT. It keeps r²SCAN's bulk lattice along its axis, in the shortest repeat. PBEsol relaxed all its atoms, both as cut and from a shaken start with no symmetry. The shaken one ended 0.146 eV lower, and r²SCAN then relaxed that. Longer repeats and other packings weren't searched, so it needn't be the lowest form, and a real wire might reconstruct or break up. r²SCAN's relaxation has 0.1 eV of smearing, and k-points that span 80 Å or more. With those it also tried a start with parallel moments and one with mixed signs. No moment of 0.1 μB stayed that lowers the cell by 3 meV, so the final runs start with no spin.", "tests": "Our sums gave free electrons' exact conductance within 1% in one, two and three dimensions, but they can miscount at a node or a small gap, usually upwards, unless the mesh there is very fine. Several metals' bulk conductances are within about 1% of those that a second code, our DFT code, gave by another method, and CoSi's and CuAl2's within 3%. A finer mesh moved most tested bulks' by at most about 1%. In six wires, of Cu, Ru, Mo, NiAl, CoSi and NbAs, a cutoff of 600 eV, 5 Å more vacuum or denser k-points in the self-consistent run moved r²SCAN's conductance by at most 1.3%, its excess energy by 0.2% and its work function by 0.09 eV (2%). Two other settings matter more. ", "lab_check": "The conductance hasn't been checked against measurements. The work functions missed our check, on 24 clean faces of ten elements, in films of 1.5 nm or more, against Derry, Kern and Worth's recommended values (as arXiv:1902.07811 quotes them). On average r²SCAN's were 0.28 eV (5.9%) off, PBEsol's 0.20 eV (4.2%) and RPBE's 0.41 eV (8.7%), mostly too low, where our mark was 5%. Their changes between faces were 38 to 43% off, against a mark of 35%, though about 89% had the right sign.", "doubts": ["Some of these results are doubtful; see the notes after them."], "results": {"r²SCAN": {"ballistic_conductance_along": {"[100]": {"in_quanta_of_2e2_over_h": 5.94, "per_area_of_the_cross_section_per_fOhm_m2": 0.441, "the_bulk's_per_fOhm_m2": 0.921, "over_the_bulk's": 0.478, "quanta_with_the_chemical_potential_shifted_by_eV": {"-0.2": 5.6, "-0.1": 5.53, "+0.1": 5.41, "+0.2": 5.51}, "conductivity_over_the_bulk's_if_all_states_had_one_lifetime": 0.257}}, "density_of_states_at_the_chemical_potential_per_eV_and_atom_of_the_conductor": 0.261, "the_bulk's_density_of_states": 0.376, "work_function_eV": 4.2, "excess_energy_eV_per_atom": 0.618, "excess_energy_per_nominal_surface_J_m2": 1.67}, "PBEsol": {"lengths_scaled_by": 0.9993, "ballistic_conductance_along": {"[100]": {"in_quanta_of_2e2_over_h": 5.92, "per_area_of_the_cross_section_per_fOhm_m2": 0.44, "the_bulk's_per_fOhm_m2": 0.922, "over_the_bulk's": 0.477, "quanta_with_the_chemical_potential_shifted_by_eV": {"-0.2": 5.54, "-0.1": 5.37, "+0.1": 5.36, "+0.2": 5.96}, "conductivity_over_the_bulk's_if_all_states_had_one_lifetime": 0.244}}, "density_of_states_at_the_chemical_potential_per_eV_and_atom_of_the_conductor": 0.287, "the_bulk's_density_of_states": 0.392, "work_function_eV": 4.22, "excess_energy_eV_per_atom": 0.628, "excess_energy_per_nominal_surface_J_m2": 1.7}, "RPBE": {"lengths_scaled_by": 1.0129, "ballistic_conductance_along": {"[100]": {"in_quanta_of_2e2_over_h": 5.87, "per_area_of_the_cross_section_per_fOhm_m2": 0.424, "the_bulk's_per_fOhm_m2": 0.899, "over_the_bulk's": 0.472, "quanta_with_the_chemical_potential_shifted_by_eV": {"-0.2": 5.52, "-0.1": 5.29, "+0.1": 5.21, "+0.2": 5.57}, "conductivity_over_the_bulk's_if_all_states_had_one_lifetime": 0.238}}, "density_of_states_at_the_chemical_potential_per_eV_and_atom_of_the_conductor": 0.307, "the_bulk's_density_of_states": 0.403, "work_function_eV": 4.09, "excess_energy_eV_per_atom": 0.508, "excess_energy_per_nominal_surface_J_m2": 1.34}, "PBEsol+SOC": {"lengths_scaled_by": 0.9993, "ballistic_conductance_along": {"[100]": {"in_quanta_of_2e2_over_h": 5.58, "per_area_of_the_cross_section_per_fOhm_m2": 0.415, "the_bulk's_per_fOhm_m2": 0.869, "over_the_bulk's": 0.477, "quanta_with_the_chemical_potential_shifted_by_eV": {"-0.2": 5.65, "-0.1": 4.41, "+0.1": 5.12, "+0.2": 5.56}, "conductivity_over_the_bulk's_if_all_states_had_one_lifetime": 0.217}}, "density_of_states_at_the_chemical_potential_per_eV_and_atom_of_the_conductor": 0.346, "the_bulk's_density_of_states": 0.395}}, "agreement_on_the_conductance_per_area": {"[100]": {"range_across_methods_as_percent_of_their_mean": 6, "it_is": "below the bulk's in every method"}}, "inside_the_wire": {"about": "In r²SCAN. The shares of the conductance along [100] weigh each state by its projections on the atoms' spheres, which favour d orbitals.", "a_bond_joins_atoms_of_the_ideal_cut_within_A": 3.07, "percent_of_the_bulk's_bonds_lost": 21, "mean_change_in_a_bond's_length_percent": -1.4, "widest_distance_across_between_nuclei_A": 11.4, "percent_of_atoms_that_lost_a_bond": 64, "percent_of_the_conductance_on_those": 67}, "structure_in_r²SCAN": {"repeat_A": [[5.9, 0.0, 0.0]], "currents'_directions": {"[100]": [1.0, 0.0, 0.0]}, "atoms_A": [["Pt", -0.003, 5.616, 9.781], ["Al", 4.427, 7.657, 9.763], ["Al", 1.465, 7.66, 9.767], ["Al", 4.429, 5.61, 11.825], ["Al", 1.467, 5.607, 11.822], ["Al", 4.415, 5.586, 7.701], ["Al", 1.479, 3.536, 9.76], ["Al", 1.455, 5.568, 7.724], ["Al", 4.439, 3.559, 9.742], ["Pt", 2.947, 7.768, 11.924], ["Pt", 2.933, 7.731, 7.602], ["Pt", 2.961, 3.446, 11.906], ["Pt", 2.947, 3.403, 7.579], ["Pt", -0.007, 9.716, 9.756], ["Pt", 0.001, 5.609, 13.882], ["Pt", -0.007, 5.557, 5.632], ["Pt", 0.001, 1.467, 9.741], ["Al", 4.512, 9.707, 11.787], ["Al", 1.383, 7.639, 13.863], ["Al", 1.382, 9.711, 11.784], ["Al", 4.512, 7.636, 13.868], ["Al", 4.508, 9.661, 7.73], ["Al", 1.385, 3.584, 13.835], ["Al", 1.37, 9.669, 7.725], ["Al", 4.523, 3.579, 13.844], ["Al", 1.365, 7.576, 5.675], ["Al", 4.529, 1.519, 11.76], ["Al", 4.499, 7.579, 5.662], ["Al", 1.396, 1.505, 11.763], ["Al", 4.26, 1.345, 7.965], ["Al", 4.902, 3.317, 6.015], ["Al", 0.992, 1.84, 7.499], ["Al", 1.634, 3.781, 5.518], ["Pt", -0.003, 9.658, 13.806], ["Pt", -0.019, 9.602, 5.705], ["Pt", 0.013, 1.559, 13.786]]}, "notes_on_the_results": {"doubts": ["An atom moved by 0.7 Å from the ideal cut, so this has partly rebuilt itself, and may no longer have the named faces or the crystal's packing."]}, "run_times": ["r²SCAN relaxation of a bulk crystal, in VASP, 2 runs (3 atoms): 27 to 54 s each on 16 vCPUs (Intel Xeon).", "r²SCAN bands of a bulk crystal, in VASP (3 atoms): 103 s on 32 vCPUs (Intel Xeon).", "PBEsol relaxation of a bulk crystal, in VASP, 2 runs (3 atoms): 10 to 24 s each on 16 vCPUs (Intel Xeon).", "PBEsol bands of a bulk crystal, in VASP (3 atoms): 41 s on 32 vCPUs (AMD EPYC).", "RPBE relaxation of a bulk crystal, in VASP, 2 runs (3 atoms): 9 to 19 s each on 16 vCPUs (AMD EPYC, Intel Xeon).", "RPBE bands of a bulk crystal, in VASP (3 atoms): 67 s on 32 vCPUs (AMD EPYC).", "PBEsol bands with spin–orbit coupling of a bulk crystal, in VASP (3 atoms): 295 s on 32 vCPUs (Intel Xeon).", "PBEsol relaxation of a wire, in VASP, 2 runs (36 atoms): 476 to 1,732 s each on 32 vCPUs (AMD EPYC, Intel Xeon).", "r²SCAN relaxation of a wire, in VASP (36 atoms): 1,393 s on 32 vCPUs (AMD EPYC).", "r²SCAN single point of a wire, in VASP, 2 runs (36 atoms): 1,291 to 1,675 s each on 32 vCPUs (AMD EPYC).", "r²SCAN bands of a wire, in VASP (36 atoms): 3,367 s on 32 vCPUs (AMD EPYC).", "r²SCAN single point of a bulk crystal, in VASP (3 atoms): 79 s on 16 vCPUs (AMD EPYC).", "PBEsol bands of a wire, in VASP (36 atoms): 1,469 s on 32 vCPUs (AMD EPYC).", "PBEsol single point of a bulk crystal, in VASP (3 atoms): 28 s on 16 vCPUs (AMD EPYC).", "RPBE bands of a wire, in VASP (36 atoms): 1,519 s on 32 vCPUs (Intel Xeon).", "RPBE single point of a bulk crystal, in VASP (3 atoms): 34 s on 16 vCPUs (Intel Xeon).", "PBEsol bands with spin–orbit coupling of a wire, in VASP (36 atoms): 4,003 s on 32 vCPUs (AMD EPYC)."]}